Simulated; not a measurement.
{"formula": "Ag2ZnSnS4", "space_group": "I-42m", "property": "large polarons", "method": {"name": "r²SCAN, by Fröhlich's model and Feynman's solution of it, from the band masses, the Born charges and the vibrations at Γ", "program": "dft", "known_error": "In our tests on six simple semiconductors and halides, the electrons' coupling lay within 20% of the value that follows from measurements in five (listed by Devreese, arXiv:cond-mat/0004497) and was half of it in CuCl (whose measured phonon we took from memory), and holes, edges of d or f bands and compounds of Pb, Bi or Po weren't tested."}, "notes": ["Spin–orbit coupling is left out. Where the edge is made of the p, d or f levels of Sn, it can change a mass severalfold, and the other values change with the mass.", "Masses are in electron masses, at the polar phonons' energy from each band edge, and α is the Fröhlich coupling. The model leaves out short-range forces, which can trap a carrier whatever its α.", "The remaining notes are on the crystal's structure and ground state.", "A real form can lie above another if it is made at high pressure or temperature. DFT can also misrank two forms, as r²SCAN puts rutile above anatase, and hcp Co above bcc.", "r²SCAN puts Cu's and Ag's filled d levels too high, so such a compound's gap is typically 0.6 to 1.1 eV too narrow, and can close."], "caution": "Some of these results are doubtful; see the notes after them.", "structure": {"cell": {"a": 5.48, "c": 12.211}, "sites": [["Ag", "4d", 0, 0.5, 0.25], ["Zn", "2a", 0, 0, 0], ["Sn", "2b", 0, 0, 0.5], ["S", "8i", 0.2443, 0.2443, 0.1145]], "relaxed_in": "r²SCAN", "starting_structure": "a calculated one from the Materials Project"}, "values": {"electron_frohlich_coupling": 0.326, "electron_polaron_binding_meV": 11, "electron_polaron_mass_m_e": 0.16, "hole_frohlich_coupling": 0.727, "hole_polaron_binding_meV": 25, "hole_polaron_mass_m_e": 0.93, "mean_longitudinal_polar_phonon_meV": 34}, "ground_state": {"method": "r²SCAN", "program": "dft", "energy_above_hull_meV_per_atom": 20, "magnetic_order": "none"}, "notes_on_the_results": {"notes": ["ε∞ is 6.91 and ε₀ is 9.79, and 1/ε∞ − 1/ε₀, as a mean over directions, is 0.0423. The longitudinal polar modes that screen most lie between 24 and 44 meV.", "Electrons, at Γ: the conductivity mass is 0.15, and α uses ⟨√m⟩² = 0.15. Summed over the polar modes, α is 0.33, and with a mean phonon of 34 meV the length √(ħ/2mω) is 27.4 Å. The polaron is bound by 11.2 meV, and its mass is 0.16.", "Holes, at Γ: the conductivity mass is 0.81, and α uses ⟨√m⟩² = 0.71, over 2 bands. Summed over the polar modes, α is 0.73, and with a mean phonon of 34 meV the length √(ħ/2mω) is 12.6 Å. The polaron is bound by 25.0 meV, and its mass is 0.93. With the band's anisotropy, the coupling is taken to add to the polaron's mass as α = 0.80 would in a round band. By direction and band, the masses run from about 0.14 to 5.2 or more, so one mass stands for them only roughly.", "With so narrow a calculated gap, ε∞ and a light band's mass can be far off, and the polarons' values with them.", "The remaining notes are on the crystal's structure and ground state.", "The crystal lies 20 meV per atom above another structure of this formula, one from Alexandria in space group I-4."]}, "run_times": {"this_property": ["r²SCAN DFPT Γ-point phonons, permittivity and Born charges with their ground state (8 atoms, 200 k-points, 960-point k-mesh for the field's response in a reduced basis): 5.9 min on 16 vCPUs (AMD EPYC).", "r²SCAN single point with band energies (8 atoms, 147 k-points, bands at 49 k-points): 17 s on 4 vCPUs (Intel Xeon).", "Together these used 95 vCPU-minutes."]}}